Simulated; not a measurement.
{"formula": "BaAgZnSb2", "space_group": "I-4m2", "property": "plasma frequency and Fermi velocity", "method": {"name": "r²SCAN+rVV10", "program": "The DFT code and BoltzTraP2 26.3.1", "known_error": "In our tests on 28 metals, its plasma frequencies missed the measured ones by 13% in the median and were mostly too high, most of all in the magnets Fe and FeSn, at 1.7 and 2.6 times the measured."}, "notes": ["BoltzTraP2 interpolated the bands from 338 irreducible k-points. The sums over the Fermi surface are at 300 K, without spin–orbit coupling. The plasma frequency is Drude's, unscreened. All electrons are taken to have one mean free path λ, which isn't calculated. Correlations that make electrons heavier are left out."], "values": {"plasma_frequency_eV": 3.69, "rms_fermi_velocity_1e5_m_per_s": 6.37, "resistivity_times_mean_free_path_1e-16_ohm_m2": 24.7, "lowest_plasma_frequency_eV": 3.11, "highest_plasma_frequency_eV": 4.64, "resistivity_times_mean_free_path_along_best_axis_1e-16_ohm_m2": 17.7, "resistivity_times_mean_free_path_along_worst_axis_1e-16_ohm_m2": 30.6}, "structure": {"cell": {"a": 4.533, "c": 13.166}, "sites": [["Ba", "2a", 0, 0, 0], ["Ag", "2c", 0, 0.5, 0.25], ["Zn", "2d", 0, 0.5, 0.75], ["Sb", "4e", 0, 0, 0.3726]], "relaxed_in": "r²SCAN+rVV10", "starting_structure": "a calculated one from the Alexandria database"}, "ground_state": {"method": "r²SCAN+rVV10", "program": "dft", "energy_above_hull_meV_per_atom": 86, "magnetic_order": "none"}, "notes_on_the_results": {"notes": ["The plasma frequency is 3.11 eV in the ab plane and 4.64 along c, with a root mean square of 3.69. On their own k-mesh, these sums have 0.35 states per eV and atom at the Fermi level.", "The resistivity times λ is 30.6 × 10⁻¹⁶ Ω m² in the ab plane and 17.7 along c, with a harmonic mean of 24.7."]}, "run_times": {"this_property": ["r²SCAN+rVV10 single point with band energies, 2 runs (5 atoms, 400 k-points): 24 s (bands at 65 k-points) and 28 s (bands at 153 k-points) on 4 vCPUs (Intel Xeon).", "r²SCAN+rVV10 single point with band energies, 3 runs (5 atoms, 400 k-points): from 10 s (bands at 320 k-points) to 29 s (bands at 338 k-points) on 16 vCPUs (Intel Xeon), summing to 55 s.", "BoltzTraP2, band interpolation and Boltzmann transport, 3 runs (5 atoms, 4 bands): from 5 s (65 irreducible k-points) to 6 s (338 irreducible k-points) on 4 vCPUs (Intel Xeon), summing to 17 s.", "Together these used 19 vCPU-minutes."]}}